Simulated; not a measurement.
{"formula": "BeP2", "space_group": "C2/c", "property": "doping limits", "method": {"name": "r²SCAN supercells of the charged native defects, at one k-point, corrected for their size, and set against HSE06's band edges", "program": "VASP 6.6.1, with our DFT code for the band edges and the permittivity, and pydefect 0.10.1 for the correction", "known_error": "Where two crystals' limits differed by 0.75 eV or more, the one with the lower value had reached the higher measured carrier density in 26 of 26 p-type pairs, mostly against three oxides, and 36 of 47 n-type ones, and in wide gaps the limits can be too hopeful by 0.7 eV or more."}, "notes": ["A limit is the Fermi level at which the first of these native defects costs nothing, and says nothing of whether a dopant dissolves or is shallow."], "caution": "Some of these results are doubtful; see the notes after them.", "structure": {"cell": {"a": 10.041, "b": 10.04, "c": 7.923, "beta": 108.42}, "sites": [["Be", "8f", 0.0835, 0.1864, 0.0765], ["Be", "8f", 0.1703, 0.4394, 0.4269], ["P", "4e", 0, 0.067, 0.25], ["P", "4e", 0, 0.5578, 0.25], ["P", "8f", 0.0807, 0.312, 0.5796], ["P", "8f", 0.1659, 0.064, 0.9158], ["P", "8f", 0.2462, 0.3122, 0.2531]], "relaxed_in": "r²SCAN", "starting_structure": "a calculated one from the Materials Project"}, "values": {"host_band_gap_eV": 1.55, "p_type_limit_above_valence_band_eV": -0.66, "n_type_limit_below_conduction_band_eV": -0.92, "growth_for_these_limits": "the best for each doping", "are_only_lower_bounds": true}, "ground_state": {"method": "r²SCAN", "program": "our DFT code", "energy_above_hull_meV_per_atom": 0, "magnetic_order": "none"}, "notes_on_the_results": {"notes": ["The limits are from vacancies of Be and P; the vacancy of a whole P₈ group; interstitial Be and P; the antisites Be on P and P on Be. Of the sites of P, only three were calculated. Net charges are in brackets, with any spin. The elements' usual charges are no guide here, so each is taken with its electrons paired at growing charges of both signs, up to one that is too great for it, and beyond 4 only as far as its ions' full charges lead. Unpaired electrons are tried where one of those states has a level for them. A listed state needn't be the defect's stable one anywhere in the gap, and at a high charge may include carriers that the host traps beside it. A defect that rebuilds its bonds in a way that wasn't calculated may cost less, which would make a limit too hopeful. No group was calculated as an interstitial. The supercell has 72 atoms, and its images lie 10.0 Å apart. There, at one mean-value k-point, away from Γ, VASP relaxed 135 defect structures with PBEsol, and then, with r²SCAN, each defect's best at each charge that it held. A relaxation stops, often at its first step in the second functional, once it is predicted to gain under 4 meV more in the first or 8 meV in the second, and that gain is counted. One that runs out of steps may have up to 50 meV left. The size correction (after Kumagai and Oba) uses a static permittivity of 9.2 to 9.4 by axis.", "Aligned by the mean electrostatic potential, HSE06's valence-band top lies 0.36 eV below r²SCAN's, and its conduction-band bottom 0.12 eV above r²SCAN's, whose gap is 1.07 eV with the supercell's settings. The chemical potentials are bounded by the crystal's competing phases, calculated in our DFT code with r²SCAN at 0 K. Any lower form of its own formula is ignored.", "p-type limit: −0.66 eV, counted from the valence-band top into the gap, and so inside the band. Only with the Fermi level there would interstitial Be (2+) and P on Be (3+) cost nothing. This is in the growth that favours p-type doping most, with chemical potentials, counted from the elements at 0 K, of −0.36 eV for Be and −0.42 eV for P.", "In that growth, with the Fermi level at the valence-band top, the formation energies, in the order in which the donors would pin it, are 1.33 eV for interstitial Be (2+), 1.99 eV for P on Be (3+), 2.08 eV for P on Be (2+, spin 1/2), 4.68 eV for interstitial P (3+), 1.65 eV for Be on P (+), 15.55 eV for the P₈ vacancy (8+), 14.06 eV for the P₈ vacancy (7+, spin 1/2), 2.12 eV for the P vacancy (+), 12.92 eV for the P₈ vacancy (6+), 4.51 eV for interstitial P (2+, spin 1/2), 2.35 eV for interstitial Be (+, spin 1/2), 11.93 eV for the P₈ vacancy (5+, spin 1/2), 2.71 eV for P on Be (+), 11.52 eV for the P₈ vacancy (4+), 3.70 eV for interstitial P (+), 11.83 eV for the P₈ vacancy (3+, spin 1/2) and 12.53 eV for the P₈ vacancy (2+). Where a defect costs more at a greater charge, by these energies it never takes that charge with the Fermi level in the gap. Interstitial Be (2+) has 4 Be at 2.27 to 2.30 Å and 6 P at 2.48 Å.", "n-type limit: −0.92 eV, counted from the conduction-band bottom into the gap, and so inside the band. Only with the Fermi level there would the Be vacancy (2−) cost nothing. This is in the growth that favours n-type doping most, with chemical potentials, counted from the elements at 0 K, of −0.23 eV for Be and −0.49 eV for P, in equilibrium with solid Be₃P₂ (structure by analogy). The limit depends on how stable solid Be₃P₂ really is, for which only a predicted structure was used.", "In that growth, with the Fermi level at the conduction-band bottom, the formation energies, in the order in which the acceptors would pin it, are 1.83 eV for the Be vacancy (2−), 2.14 eV for Be on P (2−, spin 1/2), 3.29 eV for Be on P (3−), 3.93 eV for the P vacancy (3−), 1.64 eV for Be on P (−), 1.92 eV for the P vacancy (−), 6.19 eV for P on Be (3−), 4.47 eV for interstitial Be (2−), 7.83 eV for interstitial P (3−), 5.23 eV for P on Be (2−, spin 1/2), 2.67 eV for the Be vacancy (−, spin 1/2), 3.66 eV for interstitial P (−), 3.84 eV for interstitial Be (−, spin 1/2) and 4.36 eV for P on Be (−, spin 1). Where a defect costs more at a greater charge, by these energies it never takes that charge with the Fermi level in the gap. Around the Be vacancy (2−), its 4 nearest P (at first 2.13 to 2.19 Å away) move about 0.1 Å inwards.", "The Be vacancy (2+), the Be vacancy (+), the P vacancy (3+), the P vacancy (2+), interstitial Be (4+), interstitial Be (3+), Be on P (3+) and Be on P (2+) are left out, since each doesn't hold that charge here, and takes electrons from the valence band or from distant atoms. The Be vacancy (4−), the Be vacancy (3−), the P₈ vacancy (2−), the P₈ vacancy (−), interstitial Be (4−), interstitial Be (3−), interstitial P (2−), P on Be (5−) and P on Be (4−) are left out, since each doesn't hold that charge here, and gives electrons to the conduction band or to distant atoms. The P vacancy (2−) is left out, since it gave no energy, so a limit may in truth lie deeper in the gap. Whether a defect holds a charge was tested only in PBEsol or r²SCAN, so a state that is left out might be held with the Fermi level between r²SCAN's band edge and HSE06's. Both limits lie beyond r²SCAN's own band edges, so such a state could pin the Fermi level sooner. A hole or an electron in a wide orbital that is made of a band's own states is taken to move with that band's edge from r²SCAN to HSE06. The formation energies above include that change, which is 0.24 eV for the P₈ vacancy (2+), 0.12 eV for the P₈ vacancy (3+, spin 1/2), 0.12 eV for interstitial Be (+, spin 1/2), 0.36 eV for interstitial P (2+, spin 1/2), 0.36 eV for the Be vacancy (−, spin 1/2), 0.24 eV for the P vacancy (3−), 0.48 eV for interstitial Be (2−), 0.36 eV for interstitial Be (−, spin 1/2), 0.48 eV for interstitial P (3−), 0.24 eV for Be on P (3−), 0.12 eV for P on Be (−, spin 1), 0.48 eV for P on Be (3−) and 0.36 eV for P on Be (2−, spin 1/2). Far inside a band, a charge state that wasn't calculated can form first. So may one that the defect doesn't hold at the band's edge. Such a limit can therefore be too hopeful, by up to about 1 eV.", "The remaining notes are on the crystal's structure and ground state.", "At its size, the gap in r²SCAN is typically 20 to 40% too narrow, by our tests, and can be under half the real one."]}, "run_times": {"this_property": ["Our DFT code, r²SCAN single point (24 atoms, 32 k-points): 19 s on 4 vCPUs (Intel Xeon).", "Our DFT code, HSE06 single point with band energies (24 atoms, 45 k-points, bands at 4 k-points): 2.4 min on 16 vCPUs (AMD EPYC).", "Our DFT code, r²SCAN single point with band energies (24 atoms, 48 k-points, bands at 4 k-points): 22 s on 4 vCPUs (Intel Xeon).", "Our DFT code, r²SCAN DFPT Γ-point phonons, permittivity and Born charges with their ground state (24 atoms, 60 k-points, further k-points of its own for the field's response): 52 s on 16 vCPUs (AMD EPYC).", "pydefect, finite-size charge corrections, 168 runs: 1 to 3 s each on 4 vCPUs, summing to 6.1 min.", "Its runs, timed or not, include those on the perfect crystal, and any on an element, but not those behind its hull of competing phases."]}}